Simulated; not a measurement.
{"formula": "KTl2VO4", "space_group": "Pmn2_1", "property": "electric field gradients and quadrupole couplings", "method": {"name": "r²SCAN+rVV10", "program": "dft", "known_error": "In our tests on 74 crystals, 83 quadrupole couplings of various elements lay typically 10% from the measured ones, and within 25% four times in five, though small ones can be far off."}, "notes": ["The gradients are for atoms at rest. Vzz is the tensor's principal value of largest size. A coupling is the size of eQVzz/h, for the isotope's tabulated quadrupole moment Q (Stone, IAEA, INDC(NDS)-0833, 2021). A site's number counts its element's sites in the structure's order.", "Spin–orbit coupling is left out, which can move the gradients at and beside Tl. In our tests it moved some heavy elements' by next to nothing, and Bi's in Bi₂Se₃ by over half.", "We haven't compared a gradient at Tl with measurement, so the known error doesn't cover it.", "The remaining notes are on the crystal's structure and ground state.", "In our tests on thirteen oxides of pentavalent V, the gap in r²SCAN was from 13% narrower than the measured one to 30% wider, and more often wider."], "caution": "Some of these results are doubtful; see the notes after them.", "structure": {"cell": {"a": 7.695, "b": 7.503, "c": 5.608}, "sites": [["K", "2a", 0, 0.1313, 0], ["Tl", "4b", 0.2493, 0.3388, 0.489], ["V", "2a", 0, 0.8828, 0.5013], ["O", "2a", 0, 0.1142, 0.4891], ["O", "2a", 0, 0.8182, 0.7982], ["O", "4b", 0.1805, 0.8058, 0.3615]], "relaxed_in": "r²SCAN+rVV10", "starting_structure": "a calculated one from the Alexandria database"}, "values": {"sites": {"K": {"Vzz_1e21_V_per_m2": 2.65, "asymmetry": 0.4, "isotope": "39K", "quadrupole_coupling_size_MHz": 3.87, "highest_NQR_line_MHz": 1.98}, "Tl": {"Vzz_1e21_V_per_m2": -15.0, "asymmetry": 0.73}, "V": {"Vzz_1e21_V_per_m2": 0.82, "asymmetry": 0.46, "Vzz_axis": "at 80° to its shortest bond (to O)", "isotope": "51V", "quadrupole_coupling_size_MHz": 1.02, "highest_NQR_line_MHz": 0.215}, "O1": {"Vzz_1e21_V_per_m2": -2.28, "asymmetry": 0.96, "isotope": "17O", "quadrupole_coupling_size_MHz": 1.41, "highest_NQR_line_MHz": 0.376}, "O2": {"Vzz_1e21_V_per_m2": -2.24, "asymmetry": 0.53, "isotope": "17O", "quadrupole_coupling_size_MHz": 1.38, "highest_NQR_line_MHz": 0.396}, "O3": {"Vzz_1e21_V_per_m2": 2.27, "asymmetry": 0.47, "isotope": "17O", "quadrupole_coupling_size_MHz": 1.41, "highest_NQR_line_MHz": 0.405}}}, "ground_state": {"method": "r²SCAN+rVV10", "program": "dft", "energy_above_hull_meV_per_atom": 33, "magnetic_order": "none"}, "notes_on_the_results": {"notes": ["By Löwdin's projections, V's d orbitals hold 3.30 electrons, and dxy + dx²−y² − (dxz + dyz)/2 − dz² is +0.03, with z along the axis of Vzz. These counts move charge from anions to cations, so they compare only between sites with like neighbours, and to about 0.03 electron. A positive imbalance makes Vzz more positive, but uneven p orbitals, which aren't counted, often outweigh it.", "Where the asymmetry is near 1, Vzz's sign and axis say little."]}, "run_times": {"this_property": ["r²SCAN+rVV10 single point with electric field gradients (16 atoms, 120 k-points): 88 s on 4 vCPUs (Intel Xeon).", "r²SCAN+rVV10 single point (16 atoms, 120 k-points): 72 s on 4 vCPUs (Intel Xeon).", "Together these used 11 vCPU-minutes."]}}